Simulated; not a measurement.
{"formula": "SrMgBe2H8", "space_group": "P-3", "property": "Bader charges", "method": {"name": "r²SCAN, with Bader's analysis of the density", "program": "our DFT code", "known_error": "In our tests on over 100 crystals, our DFT code's and VASP's mean charges of an element differed by 0.01 e in the median, and by about 0.3 e at most, in perchlorates, where our DFT code's match a calculation with all the electrons."}, "notes": ["A Bader charge is not an oxidation state: in a salt it's usually smaller, and in an alloy it also counts how the atoms share the space.", "Our own script averages the atoms' charges, and gives any maximum of the density on a bond between two like atoms of a non-metal or metalloid to those atoms.", "The remaining notes are on the crystal's structure and ground state.", "The gap in r²SCAN is typically 20 to 30% too narrow, by our tests."], "values": {"mean_charges_e": {"Sr": 1.58, "Mg": 1.7, "Be": 1.63, "H": -0.82}, "mean_basin_volumes_Å3": {"Sr": 18.2, "Mg": 5.8, "Be": 2.1, "H": 11.6}}, "structure": {"cell": {"a": 4.501, "c": 6.915}, "sites": [["Sr", "1a", 0, 0, 0], ["Mg", "1b", 0, 0, 0.5], ["Be", "2d", "1/3", "2/3", 0.2625], ["H", "2d", "1/3", "2/3", 0.0542], ["H", "6g", 0.0558, 0.3421, 0.3166]], "relaxed_in": "r²SCAN", "starting_structure": "a calculated one from the Alexandria database"}, "ground_state": {"method": "r²SCAN", "program": "our DFT code", "energy_above_hull_meV_per_atom": 2, "magnetic_order": "none"}, "run_times": {"this_property": ["Our DFT code, r²SCAN single point with Bader charges (12 atoms, 384 k-points): 17 s on 4 vCPUs (Intel Xeon)."]}}